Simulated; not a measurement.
{"material": "amorphous Ni₆₄Zr₂₀Ta₁₆", "family": "amorphous metals", "design": {"base": "Ni", "second": "Ta", "second_percent": 16, "third": "Zr", "third_percent": 20, "fourth": null, "fourth_percent": 0}, "nominal_atomic_percent": {"Ni": 64.0, "Ta": 16.0, "Zr": 20.0}, "method": "One cell of this glass, which learned potentials quenched from the melt and DFT then relaxed. One cell's values scatter about the glass's. So fast a quench leaves more disorder than a real glass has, and the composition may really crystallise or unmix. VASP then calculated the cells in r²SCAN at one k-point, without spin. A cell counts as relaxed if no force is over 0.15 eV/Å. For the moduli, our DFT code relaxed the atoms of this cell further, to a tolerance of 0.01 eV/Å, in r²SCAN at one k-point, at VASP's volume and with spin treated as in VASP. No atom moved by more than 0.05 Å. Our DFT code then relaxed the atoms again under each of six strains, at ±1%. A cell gives no moduli if an atom then moves by over 0.15 Å. One k-point is coarse for a metal, so a finer mesh could move the moduli either way. The moduli are Voigt's averages, an upper bound. Neighbours are counted within the mean of their solid-angle shells, and their means are over the atoms. The mean bond length averages each kind of bond's median. The formation energy is from the elements' crystals and molecules, whose runs had their own cutoff and k-meshes, with no correction.", "check_against_measurements": {"summary": "Against measurements on amorphous metals, this method's mean error, and its root-mean-square error in a change, were: density 3% high and 9% (31 cases); Young's modulus 9% low and 17% (58 cases, and 2 with no value). Over amorphous materials of all sorts, they were 1% high and 2% for 50 bond lengths, and 1% high and 13% for 53 coordination numbers. No formation energy or thermal conductivity was compared. Magnetisations were compared almost only for alloys rich in Fe, Co and Ni. The spins start parallel, so a dilute alloy can keep a moment here and really be no ferromagnet, as Co₄₅Y₅₅ did, with 0.12 T. Moduli for which DFT relaxed the atoms under strain, as here, weren't compared with measurements. In those that were, a learned potential proposed how the atoms shift, which relaxes them less fully, and so gives stiffer values. So this record's method is probably further below measured moduli, on average, than that comparison shows.", "properties": {"density": {"bar": "missed, with an error in a change of 9%, against a bar of 5.5% and 80% for predicting no change", "least_change_taken_as_resolved": "10%"}, "Young's modulus": {"bar": "unchecked", "least_change_taken_as_resolved": "22%"}}}, "atoms_in_the_cell": {"Ni": 64, "Ta": 16, "Zr": 20}, "density_g_per_cm3": 10.063, "youngs_modulus_gpa": 125.249, "mean_coordination": 12.12, "mean_bond_length_angstrom": 2.7, "formation_energy_ev_per_atom": -0.265, "bulk_modulus_gpa": 180.959, "shear_modulus_gpa": 45.228, "failures": [], "structure_from_the_learned_potential": {"cubic_cell_side_angstrom": 11.193, "positions_angstrom": {"Ni": [[0.756, 8.353, 7.258], [1.089, 8.673, 4.842], [3.21, 1.165, 6.085], [2.688, 9.806, 6.456], [0.319, 8.094, 9.694], [5.083, 9.184, 7.231], [0.543, 3.414, 8.961], [0.461, 3.814, 2.324], [9.295, 8.431, 10.609], [3.894, 1.97, 3.877], [10.601, 10.199, 3.761], [5.647, 7.156, 8.561], [7.99, 1.067, 2.103], [6.88, 10.831, 6.465], [3.717, 5.341, 7.799], [4.397, 4.483, 0.385], [10.281, 7.926, 3.305], [3.498, 2.086, 0.346], [2.337, 6.607, 5.997], [4.7, 10.692, 5.349], [8.057, 8.72, 3.671], [8.54, 10.952, 10.032], [0.772, 4.347, 6.578], [2.153, 9.847, 9.163], [10.799, 2.405, 7.024], [7.726, 4.729, 2.972], [10.62, 0.972, 5.27], [4.511, 2.735, 7.81], [0.135, 8.631, 1.086], [8.863, 6.459, 4.616], [4.016, 0.292, 2.223], [7.023, 8.806, 0.131], [8.022, 2.536, 3.972], [4.917, 6.868, 6.288], [3.712, 6.974, 1.899], [5.588, 4.007, 4.242], [0.598, 10.939, 1.611], [1.962, 1.715, 2.27], [6.011, 7.955, 2.5], [2.032, 2.489, 7.472], [1.847, 1.226, 9.547], [7.575, 6.83, 6.818], [1.334, 2.462, 4.647], [7.679, 1.891, 11.003], [5.566, 5.492, 2.277], [10.049, 9.538, 8.427], [6.862, 4.644, 0.403], [9.867, 1.15, 0.496], [4.576, 9.048, 9.884], [9.85, 7.169, 7.967], [1.301, 4.904, 4.328], [9.969, 4.561, 9.9], [7.82, 4.46, 5.374], [5.558, 5.033, 9.566], [4.494, 9.22, 1.15], [2.093, 5.4, 0.444], [3.542, 6.267, 9.949], [3.898, 5.933, 4.146], [9.186, 0.253, 7.301], [10.188, 5.552, 2.899], [7.768, 3.666, 9.279], [6.376, 8.763, 5.344], [2.28, 9.271, 2.23], [8.386, 2.422, 6.589]], "Ta": [[8.201, 6.899, 1.847], [2.786, 10.961, 0.228], [11.074, 6.53, 5.594], [6.429, 6.441, 4.439], [8.479, 0.219, 4.614], [10.643, 1.497, 2.848], [10.187, 3.696, 4.679], [5.5, 2.685, 10.156], [3.207, 7.896, 8.023], [5.493, 6.934, 0.156], [9.676, 2.044, 9.267], [2.907, 3.723, 9.613], [2.372, 8.023, 11.129], [9.415, 4.695, 7.381], [0.788, 2.543, 0.217], [7.073, 1.188, 8.396]], "Zr": [[3.849, 8.444, 4.379], [7.327, 9.191, 8.571], [5.876, 1.84, 5.557], [8.021, 6.287, 9.724], [1.382, 6.893, 2.871], [5.956, 11.14, 11.174], [10.874, 6.187, 0.333], [0.771, 0.051, 7.307], [11.167, 10.573, 10.382], [6.251, 4.573, 7.254], [6.103, 10.493, 3.156], [0.984, 5.927, 8.582], [9.112, 3.653, 1.134], [3.351, 3.954, 5.718], [9.401, 8.934, 5.933], [1.963, 11.119, 4.14], [9.004, 9.983, 1.581], [3.086, 4.045, 2.483], [4.16, 0.179, 8.34], [5.872, 2.603, 2.072]]}}, "structure_relaxed_by_dft": {"cubic_cell_side_angstrom": 11.183, "positions_angstrom": {"Ni": [[0.78, 8.333, 7.264], [1.065, 8.696, 4.849], [3.214, 1.155, 6.068], [2.719, 9.786, 6.426], [0.381, 8.101, 9.671], [5.085, 9.223, 7.226], [0.586, 3.365, 9.014], [0.486, 3.874, 2.259], [9.335, 8.409, 10.606], [3.924, 1.989, 3.879], [10.591, 10.235, 3.775], [5.671, 7.184, 8.59], [7.942, 1.039, 2.102], [6.855, 10.843, 6.504], [3.743, 5.371, 7.785], [4.361, 4.462, 0.4], [10.288, 7.947, 3.304], [3.526, 1.994, 0.359], [2.365, 6.639, 5.99], [4.729, 10.718, 5.339], [8.053, 8.725, 3.669], [8.468, 10.919, 10.045], [0.776, 4.341, 6.569], [2.14, 9.85, 9.133], [10.832, 2.428, 7.029], [7.737, 4.69, 2.982], [10.476, 1.03, 5.277], [4.562, 2.72, 7.758], [0.165, 8.664, 1.06], [8.87, 6.416, 4.59], [3.945, 0.298, 2.207], [7.027, 8.776, 0.084], [8.109, 2.469, 3.968], [4.959, 6.945, 6.3], [3.703, 6.968, 1.96], [5.542, 4.023, 4.243], [0.553, 10.972, 1.586], [1.941, 1.756, 2.307], [6.015, 7.964, 2.507], [2.028, 2.47, 7.459], [1.829, 1.172, 9.493], [7.637, 6.817, 6.804], [1.303, 2.45, 4.705], [7.667, 1.867, 11.028], [5.551, 5.503, 2.288], [10.045, 9.454, 8.39], [6.826, 4.654, 0.446], [9.829, 1.153, 0.494], [4.525, 9.091, 9.876], [9.88, 7.088, 8.05], [1.307, 4.9, 4.343], [9.992, 4.634, 9.805], [7.758, 4.411, 5.362], [5.543, 5.028, 9.591], [4.473, 9.202, 1.162], [2.053, 5.303, 0.413], [3.514, 6.221, 9.932], [3.927, 5.939, 4.194], [9.165, 0.203, 7.365], [10.173, 5.591, 2.83], [7.759, 3.713, 9.377], [6.369, 8.803, 5.309], [2.257, 9.276, 2.266], [8.466, 2.345, 6.528]], "Ta": [[8.175, 6.883, 1.84], [2.739, 10.882, 0.222], [11.067, 6.515, 5.637], [6.44, 6.435, 4.439], [8.39, 0.12, 4.601], [10.585, 1.521, 2.862], [10.162, 3.767, 4.596], [5.502, 2.673, 10.2], [3.218, 7.889, 8.039], [5.454, 6.919, 0.169], [9.655, 2.092, 9.241], [2.983, 3.631, 9.539], [2.382, 7.95, 11.157], [9.386, 4.694, 7.319], [0.786, 2.475, 0.224], [7.071, 1.2, 8.412]], "Zr": [[3.829, 8.457, 4.342], [7.348, 9.167, 8.531], [5.903, 1.895, 5.572], [8.012, 6.297, 9.739], [1.364, 6.876, 2.878], [5.931, 11.09, 11.134], [10.86, 6.215, 0.321], [0.771, 0.033, 7.214], [11.11, 10.598, 10.308], [6.258, 4.612, 7.284], [6.034, 10.498, 3.084], [1.019, 5.885, 8.582], [9.097, 3.687, 1.076], [3.35, 3.931, 5.728], [9.422, 8.902, 5.917], [1.957, 11.136, 4.106], [9.003, 9.979, 1.561], [3.098, 4.067, 2.518], [4.133, 0.227, 8.345], [5.891, 2.596, 2.113]]}}, "run_times": ["tight r²SCAN relaxation in our DFT code, 6 runs (100 atoms): 40 to 126 s each on 16 vCPUs (AMD EPYC).", "r²SCAN relaxations in our DFT code at a strain of each sign, 32 runs (100 atoms): 60 to 229 s each on 16 vCPUs (AMD EPYC, Intel Xeon)."]}